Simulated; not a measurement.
{"formula": "BiCuOS", "space_group": "P4/nmm", "property": "elastic stiffness", "method": {"name": "r²SCAN, from the stresses under strains of about 1% with the atoms relaxed, at 0 K", "program": "dft", "known_error": "In our tests of r²SCAN on semiconductors and insulators without moments, the bulk modulus was typically 6% from the measured one (167 crystals), and the shear modulus 4%, mostly too high (57)."}, "notes": ["The constants are the independent ones, in Voigt's notation, with x along a and y in the plane of a and b.", "The first three moduli are a polycrystal's, as Hill's means of Reuss's and Voigt's bounds, and they give the sound speeds and the Debye temperature. The hydrostatic bulk modulus is a single crystal's, in the limit of zero pressure. The minimum conductivity is Cahill's estimate of what vibrations alone would carry in the same solid fully disordered, at high temperature, and isn't the crystal's.", "An elastically stable crystal can still have unstable vibrations.", "The values leave out spin–orbit coupling.", "The remaining notes are on the crystal's structure and ground state.", "The ground state's two gaps alone don't show whether spin–orbit coupling has inverted the bands.", "r²SCAN puts Cu's and Ag's filled d levels too high, so such a compound's gap is typically 0.6 to 1.1 eV too narrow, and can close.", "With spin–orbit coupling a gap in r²SCAN is usually too narrow, unless the bands are inverted, so it needn't be nearer the real one than the gap without."], "structure": {"origin_choice": 2, "cell": {"a": 3.858, "c": 8.624}, "sites": [["Bi", "2c", 0.25, 0.25, 0.3525], ["Cu", "2a", 0.75, 0.25, 0], ["O", "2b", 0.75, 0.25, 0.5], ["S", "2c", 0.25, 0.25, 0.8353]], "relaxed_in": "r²SCAN", "starting_structure": "a calculated one, made by putting other elements into a structure from the Materials Project or the Crystallography Open Database and relaxing it with the learned potential PET-OMat"}, "values": {"bulk_modulus_GPa": 95.2, "shear_modulus_GPa": 37.2, "young_modulus_GPa": 98.8, "poisson_ratio": 0.33, "elastically_stable": true, "elastic_constants_GPa": {"C11": 169, "C12": 73.4, "C13": 67.8, "C33": 117, "C44": 30.2, "C66": 48.7}, "density_g_per_cm3": 8.29, "hydrostatic_bulk_modulus_GPa": 93.4, "bulk_modulus_bounds_GPa": [93.4, 97.1], "shear_modulus_bounds_GPa": [36.2, 38.3], "universal_anisotropy_index": 0.32, "bulk_over_shear_modulus": 2.56, "young_moduli_along_x_y_z_GPa": [121, 121, 78.9], "linear_compressibilities_along_x_y_z_per_TPa": [2.55, 2.55, 5.6], "longitudinal_sound_speed_km_per_s": 4.18, "transverse_sound_speed_km_per_s": 2.12, "mean_sound_speed_km_per_s": 2.38, "debye_temperature_K": 280, "minimum_lattice_thermal_conductivity_W_per_m_K": 0.74}, "ground_state": {"method": "r²SCAN", "program": "dft", "energy_above_hull_meV_per_atom": 0, "magnetic_order": "none"}, "run_times": {"this_property": ["r²SCAN relaxation in a fixed cell for the elastic constants, 4 runs (8 atoms, 384 k-points): from 11 s (3 steps) to 23 s (5 steps) on 16 vCPUs (AMD EPYC), summing to 62 s.", "r²SCAN relaxation in a fixed cell for the elastic constants (8 atoms, 384 k-points, 1 step): 12 s on 4 vCPUs (AMD EPYC).", "Together these used 17 vCPU-minutes."]}}